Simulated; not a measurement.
{"formula": "C32H28F6N8O4Zn", "space_group": "P-1", "property": "point defect", "of": {"defect": "Zn vacancy"}, "method": {"name": "r²SCAN+rVV10 supercell at one k-point, searched from several starting structures in PBEsol, corrected for its size, and set against HSE06's band edges", "program": "VASP 6.6.1, with our DFT code for the band edges and the permittivity, and pydefect 0.10.1 for the correction"}, "notes": ["Charges from +2 to −2 were calculated, in a supercell of 79 atoms whose images lie 8.5 Å apart. There, at one mean-value k-point, away from Γ, VASP relaxed twelve defect structures with PBEsol, and then, with r²SCAN+rVV10, the best at each charge that the defect held. A relaxation stops, often at its first step in the second functional, once it is predicted to gain under 4 meV more in the first or 8 meV in the second, and that gain is counted. One that runs out of steps may have up to 50 meV left. The size correction (after Kumagai and Oba) uses a static permittivity of 3.3 to 3.6 by axis.", "Only the nearest neighbours are listed, so longer bonds may be left out.", "The remaining notes are on the crystal's structure and ground state.", "The gap in r²SCAN+rVV10 is typically 20 to 30% too narrow, by our tests."], "caution": "Some of these results are doubtful; see the notes after them.", "values": {"stable_charges": null, "transition_levels": null, "formation_energy_with_fermi_level_at_valence_band_top_eV": null, "formation_energy_with_fermi_level_in_mid_gap_eV": null}, "structure": {"cell": {"a": 8.549, "b": 9.189, "c": 11.257, "alpha": 83.12, "beta": 69.02, "gamma": 68.01}, "sites": [["Zn", "1a", 0, 0, 0], ["C", "2i", 0.0108, 0.3094, 0.3957], ["C", "2i", 0.018, 0.184, 0.2063], ["C", "2i", 0.0958, 0.6302, 0.0623], ["C", "2i", 0.1036, 0.9067, 0.608], ["C", "2i", 0.1063, 0.9844, 0.703], ["C", "2i", 0.1611, 0.5715, 0.5238], ["C", "2i", 0.2204, 0.5133, 0.103], ["C", "2i", 0.2278, 0.5923, 0.3933], ["C", "2i", 0.2574, 0.4424, 0.58], ["C", "2i", 0.2694, 0.7339, 0.0894], ["C", "2i", 0.3583, 0.0917, 0.8795], ["C", "2i", 0.3898, 0.4853, 0.3182], ["C", "2i", 0.4188, 0.3354, 0.5053], ["C", "2i", 0.4676, 0.5081, 0.1774], ["C", "2i", 0.4843, 0.3565, 0.3749], ["C", "2i", 0.4674, 0.9915, 0.2329], ["O", "2i", 0.2606, 0.0107, 0.9149], ["O", "2i", 0.3383, 0.2202, 0.9177], ["N", "2i", 0.0232, 0.8004, 0.6673], ["N", "2i", 0.0306, 0.9262, 0.8184], ["N", "2i", 0.1283, 0.7673, 0.0537], ["N", "2i", 0.3292, 0.5814, 0.12], ["H", "2i", -0.0159, 0.6263, 0.0408], ["H", "2i", 0.0897, 0.3663, 0.3213], ["H", "2i", 0.0926, 0.2423, 0.4532], ["H", "2i", 0.0885, 0.2484, 0.1352], ["H", "2i", 0.1535, 0.914, 0.5058], ["H", "2i", 0.1597, 0.0755, 0.6963], ["H", "2i", 0.1518, 0.6929, 0.35], ["H", "2i", 0.2058, 0.4259, 0.682], ["H", "2i", 0.2498, 0.3889, 0.1131], ["H", "2i", 0.3329, 0.814, 0.0929], ["H", "2i", 0.3913, 0.7288, 0.6836], ["H", "2i", 0.444, 0.6053, 0.8694], ["H", "2i", 0.4936, 0.2346, 0.5482], ["H", "2i", 0.4539, 0.4159, 0.8416], ["F", "2i", 0.3475, 0.9185, 0.2678], ["F", "2i", 0.3829, 0.1398, 0.2031], ["F", "2i", 0.4954, 0.999, 0.662]], "relaxed_in": "r²SCAN+rVV10", "starting_structure": "a measured one from the Crystallography Open Database"}, "ground_state": {"method": "r²SCAN+rVV10", "program": "our DFT code", "energy_above_hull_meV_per_atom": 280, "magnetic_order": "none"}, "notes_on_the_results": {"notes": ["The band edges are HSE06's, by our DFT code, 5.3 eV apart. Aligned by the mean electrostatic potential, HSE06's valence-band top lies 0.45 eV below r²SCAN+rVV10's, and its conduction-band bottom 0.44 eV above r²SCAN+rVV10's, whose gap is 4.39 eV with the supercell's settings. Unless it is said below, a deep level stays put while those edges move, so its depth changes by that edge's shift.", "The defect's levels aren't settled, since at a charge of +2 a run didn't finish or didn't settle, and at a charge of 0 the whole cell rearranged. Started from the same rearrangement, the perfect supercell gains nothing that matters in PBEsol, so the rearrangement is the defect's own, and reaches too far for this cell.", "The study goes on without counting those runs of the defect, so none of the numbers below is settled. That leaves no calculated state at a charge of +2 and 0, though one there may be stable. It may lie far lower, so any formation energy below may be far too high, and any charge beyond those that were calculated is a guess. As the Fermi level rises through the gap, the defect's charge goes from 0 to −1, then −2. (0/−1) isn't settled: at a charge of 0, a state that holds its hole may be missing. (−1/−2) lies 1.75 eV above the valence-band top and 3.52 eV below the conduction-band bottom. It isn't known whether the defect can turn positive. At a charge of −1 the hole has a wide orbital made of the band's own states, so that hole's energy is counted from the valence-band top, and moves with it from r²SCAN to HSE06.", "At a charge of −1, with one unpaired electron, one O atom nearby moves 1.3 Å, and then has 1 C at 1.24 Å, while one other O atom moves 1.2 Å. At a charge of −2, one O atom nearby moves 1.2 Å, and then has 1 C at 1.24 Å, while one other O atom moves 1.2 Å.", "Formation energy, not settled: 4.57 eV with the Fermi level in mid-gap (7.85 eV or less at the valence-band top and −0.70 eV at the conduction-band bottom), with a chemical potential, counted from the element at 0 K, of −1.25 eV for Zn, in equilibrium with elemental C, solid C₃H₆N₆, solid ZnCO₃ from the Materials Project and solid NH₄CH₂O₂N from the Materials Project. By these energies the crystal can't form from F₂, H₂, N₂ and O₂ at 1000 K and 1 bar (−1.09 eV for F, −0.71 eV for H, −1.03 eV for N and −1.10 eV for O), so, of the growths that its competing phases allow, the one that needs the least of those gases is taken, whether or not it is the best. Under the conditions that favour it least, it costs 0.31 eV more. Where the energy is below zero, the defect would form until it had moved the Fermi level. These energies put the crystal 280 meV per atom above its competing phases of other formulas, so it is taken as level with them, which narrows the chemical potentials' range or fixes them.", "At a charge of −1 the defect can capture an electron from the conduction-band bottom, which frees 3.52 eV. Its luminescence isn't settled, since its levels aren't, so these numbers are only for information. The atoms then move, by 1.8 amu^½ Å in mass-weighted distance, and give 0.26 eV to phonons, so the emission peaks at 3.26 eV. Of that relaxation, 0.18 eV is the correction for the cell's size, mostly for the ions' polarisation beyond it. The motion and its forces are only those within the cell. By the forces that set off that motion, the phonons' mean energy is 112 meV, and so the Huang–Rhys factor is 2.3. That makes the band 0.40 eV wide at half its height in the cold, and 0.41 eV at 300 K. The two states' parabolas cross 10.2 eV up, which is the classical barrier to capture without light. Any error in HSE06's gap passes into these energies.", "At a charge of +2 and 0 at least one starting structure didn't settle, or rearranged the whole cell, and is left out.", "These further numbers aren't settled. A state at a charge of 0 isn't counted, since the whole cell rearranged. If it is counted, then by r²SCAN+rVV10's own states, at 0, −1 and −2, (0/−2) lies 2.57 eV below the conduction-band bottom, and the metastable (0/−1) lies 1.61 eV below the conduction-band bottom. A carrier in a wide orbital is counted from its band edge there, and moves with it from r²SCAN to HSE06. The energy of so spread a hole depends on the cell. At its one k-point, the perfect crystal's highest filled level lies 0.03 eV below the valence-band top. The formation energy in mid-gap is then 4.43 eV, under the conditions of growth that favour the defect most."], "on_the_method": {"known_error": "This sort of defect wasn't checked systematically, but donors' levels deeper than 0.1 eV were 0.4 eV from measured ones on average, and anion vacancies' 0.6 eV; formation energies were 0.5 eV off for Schottky and Frenkel pairs, nearly all in halides, and a like calculation of neutral oxygen vacancies was 0.8 eV off."}}, "run_times": {"this_property": ["Our DFT code, r²SCAN single point, 2 runs (79 atoms): 7 s (18 k-points) and 25 s (60 k-points) on 16 vCPUs (AMD EPYC).", "Our DFT code, r²SCAN single point with band energies, 4 runs (79 atoms): from 15 s (18 k-points, bands at 15 k-points) to 44 s (36 k-points, bands at 4 k-points) on 16 vCPUs, summing to 2.2 min.", "Our DFT code, HSE06 single point with band energies (79 atoms, 12 k-points, bands at 2 k-points): 5.1 min on 32 vCPUs (Intel Xeon).", "Our DFT code, r²SCAN DFPT Γ-point phonons, permittivity and Born charges with their ground state (79 atoms, 18 k-points, further k-points of its own for the field's response): 3.1 min on 16 vCPUs (AMD EPYC).", "pydefect, finite-size charge corrections, 12 runs: 2 to 3 s each on 4 vCPUs (AMD EPYC), summing to 26 s.", "Its runs, timed or not, include those on the perfect crystal, and any on an element, but not those behind its hull of competing phases."]}}